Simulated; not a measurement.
{"material": "amorphous In₇₂Zn₁₇Al₁₁ oxide", "family": "amorphous oxide semiconductors", "design": {"base": "In", "second": "Al", "second_percent": 11, "third": "Zn", "third_percent": 17, "fourth": null, "fourth_percent": 0}, "nominal_atomic_percent": {"Al": 4.55, "In": 29.81, "O": 58.59, "Zn": 7.04}, "method": "One cell of this glass, which learned potentials quenched from the melt and DFT then relaxed. One cell's values scatter about the glass's. Springs kept the hot anions from pairing. So fast a quench leaves more disorder than a real glass has, and the composition may really crystallise or unmix. VASP then calculated the cells in r²SCAN+rVV10 at one k-point, without spin. A learned potential proposes how the ions follow a strain or a field, and directions in which it slides are pinned. That can leave one cell's modulus a fifth too high. The moduli are Voigt's averages, an upper bound. Neighbours are counted within 1.32 times the cation's usual distance to its three nearest anions, and their means are over the cations. The mean bond length averages each kind of bond's median. The formation energy is from the elements' crystals and molecules, with no correction. The electrons' responses are plain r²SCAN's. The spectrum is of independent electrons on a finer mesh, with the empty bands raised by HSE06's shift. Tauc's line is fitted where α is 30,000 to 200,000 per cm, and no gap is given where it ends well below the cells' lowest transitions. The index is at 633 nm, from ε∞ in a finite field, with that spectrum's dispersion.", "check_against_measurements": {"summary": "Against measurements on dense films and bulk glasses of oxides and oxynitrides, this method's mean error, and its root-mean-square error in a change, were: density 1% low and 5% (45 cases); Young's modulus 18% low and 21% (29 cases); index 1% high and 3% (34 cases); dielectric constant κ 3% low and 37% (76 cases); Tauc gap 13% low and 23% (31 cases, and 1 with no value). Over amorphous materials of all sorts, they were 1% high and 2% for 50 bond lengths, and 1% high and 13% for 53 coordination numbers. No formation energy or thermal conductivity was compared.", "properties": {"density": {"bar": "met", "least_change_taken_as_resolved": "12%"}, "Young's modulus": {"bar": "missed, with an error in a change of 21% (23% among films), against a bar of 11% and 64% for predicting no change", "least_change_taken_as_resolved": "26%"}, "refractive index": {"bar": "missed, with an error in a change of 4.1% among films, against a bar of 3.5% and 19% for predicting no change", "least_change_taken_as_resolved": "7%"}, "dielectric constant κ": {"bar": "missed, with an error in a change of 37% (45% among films), against a bar of 15% and 90% for predicting no change", "least_change_taken_as_resolved": "57%"}, "mean bond length": {"bar": "missed, with an error in a change of 2.7% among films, against a bar of 2% and 22% for predicting no change", "least_change_taken_as_resolved": "4%"}, "mean coordination number": {"bar": "missed, with an error in a change of 13% (15% among films), against a bar of 10% and 69% for predicting no change", "least_change_taken_as_resolved": "17%"}}}, "atoms_in_the_cell": {"Al": 4, "In": 30, "O": 58, "Zn": 7}, "density_g_per_cm3": 6.434, "youngs_modulus_gpa": 103.224, "mean_coordination": 5.317, "mean_bond_length_angstrom": 2.101, "formation_energy_ev_per_atom": -1.898, "bulk_modulus_gpa": 118.341, "shear_modulus_gpa": 38.101, "failures": [], "structure_from_the_learned_potential": {"cubic_cell_side_angstrom": 10.866, "positions_angstrom": {"Al": [[10.561, 6.881, 1.464], [2.777, 4.318, 5.769], [9.82, 1.417, 7.264], [8.934, 9.669, 5.616]], "In": [[1.762, 3.913, 8.932], [6.858, 0.468, 7.649], [9.556, 7.144, 9.223], [6.181, 8.71, 3.961], [4.629, 5.905, 8.694], [7.764, 3.424, 5.198], [9.585, 0.964, 10.41], [4.654, 2.542, 10.391], [0.1, 4.699, 3.53], [1.678, 7.343, 9.342], [4.606, 7.878, 0.833], [1.926, 9.795, 0.829], [7.637, 3.596, 8.305], [4.948, 0.18, 1.716], [10.556, 1.356, 4.019], [2.793, 6.804, 3.64], [4.216, 10.445, 9.382], [7.553, 2.674, 2.052], [1.942, 1.962, 1.453], [7.458, 8.888, 0.037], [7.811, 6.425, 2.255], [5.476, 5.876, 5.596], [0.844, 7.35, 6.232], [4.842, 4.339, 2.528], [9.924, 9.579, 2.368], [3.878, 8.862, 6.567], [10.011, 4.348, 0.079], [2.524, 10.203, 3.866], [2.203, 1.353, 6.899], [4.888, 1.44, 4.617]], "O": [[9.078, 2.613, 0.648], [8.045, 8.547, 8.905], [1.545, 5.543, 5.08], [5.38, 7.156, 7.238], [8.765, 0.071, 6.806], [3.217, 2.52, 8.678], [2.561, 7.512, 7.418], [1.216, 6.033, 2.284], [7.323, 8.95, 5.668], [0.2, 6.239, 10.625], [1.785, 8.379, 4.621], [7.036, 6.507, 4.243], [8.858, 2.559, 3.686], [3.515, 3.53, 1.104], [3.439, 1.156, 2.981], [3.405, 2.596, 5.681], [0.004, 1.298, 8.655], [10.864, 6.095, 7.825], [0.175, 8.708, 9.029], [0.287, 1.137, 6.005], [9.201, 3.045, 6.846], [5.551, 9.761, 0.076], [0.425, 8.489, 1.261], [5.965, 1.888, 1.041], [1.072, 3.549, 10.861], [6.098, 3.088, 3.713], [1.381, 3.679, 6.923], [0.85, 0.003, 2.801], [9.634, 5.234, 1.926], [3.072, 8.625, 10.317], [6.746, 4.717, 1.541], [0.88, 2.848, 3.084], [9.543, 5.058, 5.01], [2.82, 5.587, 9.749], [9.842, 8.194, 5.968], [5.405, 1.29, 8.897], [8.763, 7.262, 0.457], [5.773, 4.114, 9.338], [4.034, 4.777, 6.996], [3.895, 6.21, 1.879], [8.721, 10.387, 0.806], [6.952, 4.694, 6.606], [3.418, 0.701, 0.245], [5.442, 9.756, 7.738], [9.299, 10.473, 4.104], [8.244, 1.629, 8.82], [6.222, 1.965, 6.282], [8.552, 5.04, 9.545], [3.943, 4.981, 4.357], [3.539, 10.737, 5.584], [6.491, 8.099, 1.968], [2.543, 10.51, 8.09], [5.904, 10.736, 3.55], [5.738, 6.882, 10.226], [4.481, 7.784, 4.758], [3.481, 9.245, 2.189], [9.519, 7.558, 3.01], [0.741, 0.494, 0.169]], "Zn": [[2.34, 5.177, 0.849], [4.753, 2.881, 7.38], [6.862, 5.367, 10.566], [8.885, 6.904, 4.893], [0.852, 10.47, 9.027], [10.488, 4.555, 6.669], [6.841, 8.318, 7.498]]}}, "structure_relaxed_by_dft": {"cubic_cell_side_angstrom": 10.842, "positions_angstrom": {"Al": [[10.543, 6.858, 1.457], [2.769, 4.308, 5.752], [9.812, 1.407, 7.233], [8.919, 9.63, 5.614]], "In": [[1.729, 3.929, 8.902], [6.85, 0.463, 7.628], [9.537, 7.107, 9.193], [6.162, 8.698, 3.946], [4.62, 5.898, 8.68], [7.741, 3.437, 5.177], [9.565, 0.962, 10.378], [4.632, 2.557, 10.363], [0.109, 4.695, 3.528], [1.681, 7.327, 9.337], [4.599, 7.869, 0.828], [1.92, 9.777, 0.845], [7.613, 3.576, 8.281], [4.939, 0.185, 1.717], [10.521, 1.349, 3.996], [2.788, 6.82, 3.627], [4.206, 10.436, 9.359], [7.526, 2.665, 2.046], [1.941, 1.971, 1.442], [7.434, 8.856, 0.027], [7.798, 6.405, 2.256], [5.452, 5.866, 5.588], [0.842, 7.327, 6.239], [4.829, 4.346, 2.528], [9.887, 9.552, 2.352], [3.866, 8.849, 6.564], [9.988, 4.324, 0.084], [2.503, 10.201, 3.877], [2.18, 1.366, 6.909], [4.881, 1.446, 4.617]], "O": [[9.051, 2.596, 0.651], [8.048, 8.535, 8.88], [1.53, 5.536, 5.078], [5.362, 7.15, 7.226], [8.758, 0.055, 6.803], [3.189, 2.528, 8.675], [2.56, 7.486, 7.416], [1.223, 6.034, 2.286], [7.303, 8.924, 5.652], [0.215, 6.216, 10.603], [1.768, 8.378, 4.637], [7.006, 6.467, 4.231], [8.83, 2.539, 3.672], [3.51, 3.526, 1.11], [3.43, 1.161, 2.98], [3.401, 2.588, 5.677], [0.052, 1.337, 8.606], [0.017, 6.04, 7.824], [0.169, 8.674, 8.962], [0.293, 1.107, 5.969], [9.171, 3.021, 6.813], [5.538, 9.751, 0.073], [0.415, 8.467, 1.237], [5.95, 1.883, 1.021], [1.069, 3.529, 10.839], [6.081, 3.096, 3.71], [1.373, 3.65, 6.89], [0.846, 0.003, 2.769], [9.623, 5.217, 1.926], [3.066, 8.61, 10.299], [6.733, 4.706, 1.534], [0.871, 2.842, 3.07], [9.5, 5.029, 4.989], [2.823, 5.571, 9.738], [9.811, 8.149, 5.981], [5.393, 1.313, 8.858], [8.746, 7.23, 0.447], [5.763, 4.117, 9.318], [4.008, 4.777, 6.989], [3.901, 6.205, 1.876], [8.691, 10.361, 0.796], [6.936, 4.704, 6.603], [3.395, 0.698, 0.247], [5.436, 9.738, 7.728], [9.282, 10.436, 4.103], [8.249, 1.616, 8.8], [6.241, 1.978, 6.267], [8.549, 5.019, 9.505], [3.917, 4.974, 4.349], [3.552, 10.718, 5.579], [6.485, 8.084, 1.958], [2.539, 10.48, 8.067], [5.908, 10.729, 3.547], [5.744, 6.888, 10.196], [4.465, 7.769, 4.749], [3.47, 9.203, 2.213], [9.501, 7.537, 3.009], [0.721, 0.478, 0.139]], "Zn": [[2.336, 5.172, 0.849], [4.739, 2.876, 7.373], [6.864, 5.362, 10.539], [8.84, 6.872, 4.902], [0.844, 10.442, 9.012], [10.453, 4.525, 6.645], [6.838, 8.29, 7.484]]}}, "run_times": ["melt and quench on the learned potential PET-MAD-S 1.6, 6 runs (99 atoms): 8,527 to 14,964 s each on 4 vCPUs (AMD EPYC).", "r²SCAN+rVV10 relaxation in VASP, 6 runs (99 atoms): 1,085 to 3,130 s each on 16 vCPUs (AMD EPYC, Intel Xeon).", "r²SCAN response to a field in VASP, 4 runs (99 atoms): 1,808 to 3,202 s each on 16 vCPUs (AMD EPYC, Intel Xeon).", "r²SCAN+rVV10 force constants in VASP, 4 runs (99 atoms): 1,437 to 2,513 s each on 16 vCPUs (Intel Xeon).", "r²SCAN+rVV10 elastic constants in VASP, 6 runs (99 atoms): 1,949 to 3,578 s each on 16 vCPUs (AMD EPYC, Intel Xeon).", "HSE06 levels in VASP, 4 runs (99 atoms): 223 to 273 s each on 16 vCPUs (AMD EPYC, Intel Xeon).", "r²SCAN optical spectrum in VASP, 4 runs (99 atoms): 1,202 to 2,033 s each on 16 vCPUs (AMD EPYC, Intel Xeon)."]}